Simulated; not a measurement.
{"formula": "CoNbTe2", "space_group": "P2_1/c", "property": "magnetic ground state among collinear orders", "method": {"name": "r²SCAN+rVV10", "program": "dft", "known_error": "On metals of V to Ni other than oxides and halides in our tests, it told rightly whether a magnet has a net moment or is an antiferromagnet in 82 of 96, made strong magnets' net moments 14% too large on average, and gave moments to 13 of 22 that have no magnetic order. Its competing phases and elements may have used one too. Put on one zero, their energies agreed within 0.13 meV per atom in nine of ten, but about one magnetic run in fifty ended in another state."}, "notes": ["The moments are spins alone, and a site's is that within a sphere whose radius is about 0.4 of its atom's shortest bond.", "The values with spin–orbit coupling rest on a further run, with no atom moved and the spins started along c. All the others leave it out.", "A real form can lie above another if it is made at high pressure or temperature. DFT can also misrank two forms, as r²SCAN puts rutile above anatase, and hcp Co above bcc.", "r²SCAN+rVV10 can give a metal moments that are too large, or that the real one lacks, and can choose the wrong order."], "caution": "Some of these results are doubtful; see the notes after them.", "values": {"magnetic_order": "antiferromagnetic", "kind_of_order_is_decided_in_this_method": true, "net_moment_μB_per_formula_unit": 0.0, "site_moments_μB": {"Co": [1.23, -1.23], "Nb": [0.06, -0.06]}, "with_spin_orbit": {"sizes_of_spin_moments_μB": {"Co": 1.22}}, "without_it_on_the_same_k_points": {"sizes_of_spin_moments_μB": {"Co": 1.23}}, "list_of_orders": [{"order": "the ground state's order (spins opposed in none of the Co–Co pairs at 2.49 Å, all at 4.15 Å, all at 6.51 Å and none at 7.13 Å)", "energy_meV_per_magnetic_atom": -5.7}, {"order": "spins opposed in none of the Co–Co pairs at 2.49 Å, half at 4.15 Å, half at 6.51 Å and all at 7.13 Å", "energy_meV_per_magnetic_atom": -2.7}, {"order": "spins opposed in none of the Co–Co pairs at 2.49 Å, none at 4.15 Å, all at 6.51 Å and all at 7.13 Å", "energy_meV_per_magnetic_atom": -2.4}, {"order": "spins opposed in none of the Co–Co pairs at 2.49 Å, all at 4.15 Å, none at 6.51 Å and all at 7.13 Å", "energy_meV_per_magnetic_atom": -2.1}, {"order": "parallel spins", "energy_meV_per_magnetic_atom": 0}, {"order": "spins opposed in all of the Co–Co pairs at 2.49 Å, none at 4.15 Å, none at 6.51 Å and none at 7.13 Å", "energy_meV_per_magnetic_atom": 25}]}, "structure": {"cell": {"a": 8.267, "b": 6.293, "c": 7.872, "beta": 117.22}, "sites": [["Co", "4e", 0.1122, 0.1487, 0.0575], ["Nb", "4e", 0.0139, 0.5166, 0.8052], ["Te", "4e", 0.2239, 0.7438, 0.634], ["Te", "4e", 0.3167, 0.2489, 0.9085]], "relaxed_in": "r²SCAN+rVV10", "starting_structure": "a measured one from the Crystallography Open Database"}, "ground_state": {"method": "r²SCAN+rVV10", "program": "dft", "energy_above_hull_meV_per_atom": 76}, "notes_on_the_results": {"notes": ["By their coarse meshes of k-points, the list's energies can be several meV off.", "With no atom moved, an order that alternates from cell to cell lies 5.6 meV per Co lower than the order that the search found.", "The crystal lies 76 meV per atom above another structure of this formula, one built by analogy with a form of CoTaTe₂, in space group P3m1.", "Spins are parallel out to 2.50 Å, and opposed in all of the Co–Co pairs at 4.14 Å and in none at 4.72 Å. The spins form (010) layers 1.3 to 1.9 Å apart, two up and two down.", "This is the lowest state found from 21 collinear starts. The list's distances and energies, per Co, are from rougher runs with fewer k-points, on the structure relaxed from parallel spins. With the two compared states relaxed and with the full k-points, this state lies 7.9 meV per Co below parallel spins. The list leaves out further states, from +0.2 up."]}}